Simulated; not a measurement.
{"formula": "YScS3", "space_group": "Pnma", "property": "Bader charges", "method": {"name": "r²SCAN, with Bader's analysis of the density", "program": "our DFT code", "known_error": "In our tests on over 100 crystals, our DFT code's and VASP's mean charges of an element differed by 0.01 e in the median, and by about 0.3 e at most, in perchlorates, where our DFT code's match a calculation with all the electrons."}, "notes": ["Sites are numbered by element in the order of the structure's list, and are given only where an element's atoms differ by 0.05 e or more.", "A Bader charge is not an oxidation state: in a salt it's usually smaller, and in an alloy it also counts how the atoms share the space.", "Our own script averages the atoms' charges, and gives any maximum of the density on a bond between two like atoms of a non-metal or metalloid to those atoms."], "caution": "The crystal's structure or ground state is in some doubt; see the notes after the results.", "structure": {"cell": {"a": 7.918, "b": 3.726, "c": 13.944}, "sites": [["Y", "4c", 0.1337, 0.25, 0.2024], ["Sc", "4c", 0.3067, 0.25, 0.9616], ["S", "4c", 0.0102, 0.25, 0.3909], ["S", "4c", 0.157, 0.25, 0.795], ["S", "4c", 0.3437, 0.25, 0.5552]], "relaxed_in": "r²SCAN", "starting_structure": "a calculated one from the Alexandria database"}, "values": {"mean_charges_e": {"Y": 2.04, "Sc": 1.87, "S": -1.31}, "charges_of_unlike_sites_e": {"S1": -1.28, "S2": -1.34, "S3": -1.29}, "mean_basin_volumes_Å3": {"Y": 14.4, "Sc": 10.1, "S": 26.1}}, "ground_state": {"method": "r²SCAN", "program": "our DFT code", "energy_above_hull_meV_per_atom": 59, "magnetic_order": "none"}, "notes_on_the_results": {"notes": ["The remaining notes are on the crystal's structure and ground state.", "Another structure of this formula, one from our own calculations in space group Cmcm, lies 50 meV per atom below the crystal.", "At its size, the gap in r²SCAN is typically 20 to 40% too narrow, by our tests, and can be under half the real one."]}, "run_times": {"this_property": ["Our DFT code, r²SCAN single point with Bader charges (20 atoms, 96 k-points): 24 s on 4 vCPUs (AMD EPYC)."]}}